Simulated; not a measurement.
{"material": "amorphous Ga₀.₇Sc₀.₃O₁.₂₉N₀.₁₄ on Si", "family": "amorphous insulators on silicon, germanium and other cubic channels", "design": {"channel": "Si", "host": "Ga", "guest": "Sc", "share": 0.3, "nitrogen": 0.1}, "what": "one cell of amorphous Ga₀.₇Sc₀.₃O₁.₂₉N₀.₁₄", "formula": "Ga34Sc15N7O63", "method": "Quenched from the melt with the learned potential PET-MAD, which also gave the vibrations, and relaxed with its cell in r²SCAN (our DFT code). The gap with vibrations is from one snapshot, so its difference from the gap at rest is noisy. A gap is at Γ. It passes over one filled level for every 20 anions, and up to as many empty ones that are spread over fewer than ten atoms. The optical permittivity is from r²SCAN in VASP.", "check_against_measurements": {"summary": "This method failed its check, against internal photoemission from one group on 12 channels and photoemission from seven groups on silicon. Between channels, a change in the insulator's conduction edge over the channel's valence edge was 0.68 eV off (root mean square), where 0.5 was allowed and predicting no change gives 0.70. A change of insulator was 0.69 eV off for electrons, against 0.64, and 0.87 for holes, against 0.92. Without silica, both were about twice as far off as predicting no change. Against internal photoemission, the conduction edges of insulators other than silica lay 0.5 eV too low on silicon, on average, and 0.5 eV too high on germanium. Barriers for holes were 0.7 eV too high on average, and Al₂O₃'s and HfO₂'s on silicon 0.9 to 2.3 eV too high. Nine of the alloy channels weren't compared, SiGe among them. The channel's gap, which the barrier for electrons subtracts, is unchecked, as are the density, the permittivity and the bonds.", "properties": {}}, "caveats": ["By our own rule, a cell is partly crystallised if its cations' strongest Bragg peak is over half a perfect crystal's. Glassy ones have 0.15 to 0.4 of it, and some lie between.", "The hybrid's gaps of these glasses can miss those of real films by about 2 eV either way. Silica's is 9.9 eV against a measured 8.9 (Afanas'ev and Stesmans, 2000)."], "quench_ps": 15.0, "partly_crystallised": false, "density_g_cm3": 4.62, "optical_permittivity_zz": 3.859, "gap_ev": {"r2scan": 3.14, "hse06": 4.187, "dielectric_dependent_pbe0": 5.007, "dielectric_dependent_pbe0_with_vibrations": 4.753}, "cations": {"Ga": {"anions_around": 4.265, "median_bond_angstrom": 1.884}, "Sc": {"anions_around": 5.867, "median_bond_angstrom": 2.125}}, "largest_force_left_ev_angstrom": 0.047, "structure_from_learned_potential": {"lattice_angstrom": [[11.417, 0.0, 0.0], [0.0, 11.417, 0.0], [0.0, 0.0, 11.417]], "sites_fractional": [["O", 0.7267, 0.518, 0.6277], ["O", 0.9683, 0.1074, 0.1586], ["O", 0.8286, 0.3857, 0.2732], ["O", 0.7442, 0.4861, 0.9827], ["Ga", 0.1821, 0.0569, 0.4354], ["O", 0.6267, 0.0823, 0.0943], ["Ga", 0.4701, 0.6533, 0.516], ["O", 0.9075, 0.1955, 0.3774], ["Ga", 0.4436, 0.4517, 0.3255], ["N", 0.8675, 0.9714, 0.7234], ["O", 0.4478, 0.2604, 0.5915], ["O", 0.5824, 0.504, 0.2715], ["Ga", 0.7322, 0.953, 0.6277], ["O", 0.9999, 0.5509, 0.6617], ["Ga", 0.0045, 0.9818, 0.6261], ["O", 0.3663, 0.2097, 0.1129], ["Ga", 0.146, 0.486, 0.7253], ["Ga", 0.0513, 0.8182, 0.3828], ["Ga", 0.2563, 0.9873, 0.7075], ["Ga", 0.2945, 0.2039, 0.2671], ["Sc", 0.3469, 0.0832, 0.9378], ["Sc", 0.594, 0.1767, 0.7968], ["Sc", 0.8398, 0.8501, 0.8697], ["Ga", 0.3371, 0.8242, 0.951], ["O", 0.0127, 0.5386, 0.3043], ["Ga", 0.5715, 0.7901, 0.8246], ["Sc", 0.6986, 0.4179, 0.1646], ["O", 0.9507, 0.1465, 0.6175], ["Ga", 0.8722, 0.4433, 0.6561], ["O", 0.0896, 0.9042, 0.1021], ["O", 0.1804, 0.7555, 0.2942], ["Ga", 0.5752, 0.9317, 0.0704], ["O", 0.266, 0.2739, 0.882], ["O", 0.1425, 0.8824, 0.6493], ["O", 0.6089, 0.2684, 0.2234], ["O", 0.548, 0.0733, 0.4021], ["Ga", 0.8875, 0.0372, 0.3831], ["Ga", 0.1902, 0.7367, 0.6002], ["N", 0.2018, 0.6476, 0.7367], ["O", 0.0227, 0.8154, 0.8712], ["O", 0.4938, 0.18, 0.9335], ["O", 0.058, 0.5162, 0.8733], ["Sc", 0.0739, 0.977, 0.9203], ["Ga", 0.5939, 0.4673, 0.9029], ["N", 0.924, 0.388, 0.5121], ["O", 0.6557, 0.3106, 0.4725], ["O", 0.7971, 0.9966, 0.2475], ["N", 0.3927, 0.298, 0.358], ["O", 0.6464, 0.8844, 0.9283], ["O", 0.5997, 0.8638, 0.2187], ["O", 0.3927, 0.0647, 0.7564], ["Ga", 0.2502, 0.6261, 0.3686], ["Sc", 0.5689, 0.4149, 0.6031], ["O", 0.6667, 0.8058, 0.6902], ["O", 0.9838, 0.2065, 0.8835], ["O", 0.3175, 0.712, 0.4955], ["O", 0.4206, 0.9407, 0.0258], ["O", 0.3542, 0.571, 0.2568], ["N", 0.5563, 0.3614, 0.7806], ["Sc", 0.6116, 0.6796, 0.2586], ["Sc", 0.3026, 0.35, 0.5228], ["Ga", 0.9266, 0.6295, 0.2124], ["Sc", 0.883, 0.3625, 0.9381], ["N", 0.0292, 0.9707, 0.4506], ["Sc", 0.9031, 0.8937, 0.1372], ["O", 0.7467, 0.152, 0.873], ["Ga", 0.5281, 0.2296, 0.0864], ["O", 0.7596, 0.958, 0.4651], ["O", 0.5323, 0.4042, 0.0484], ["O", 0.5009, 0.6113, 0.6677], ["O", 0.111, 0.3302, 0.6821], ["O", 0.6153, 0.06, 0.6595], ["O", 0.002, 0.3947, 0.065], ["O", 0.0453, 0.6485, 0.0931], ["Sc", 0.46, 0.0893, 0.5763], ["O", 0.1523, 0.2672, 0.1964], ["Ga", 0.6539, 0.9687, 0.3319], ["Ga", 0.23, 0.2867, 0.0528], ["Ga", 0.8734, 0.1523, 0.7665], ["Ga", 0.3662, 0.6144, 0.7623], ["O", 0.1786, 0.113, 0.012], ["O", 0.6396, 0.6383, 0.8601], ["Ga", 0.0264, 0.2626, 0.5398], ["Ga", 0.0267, 0.6687, 0.8001], ["O", 0.4158, 0.7675, 0.8226], ["Ga", 0.391, 0.3663, 0.816], ["O", 0.5562, 0.6603, 0.0805], ["Ga", 0.1257, 0.0674, 0.1639], ["O", 0.2438, 0.9302, 0.8776], ["O", 0.8208, 0.7707, 0.0372], ["O", 0.2035, 0.493, 0.4572], ["Ga", 0.808, 0.3233, 0.4173], ["Sc", 0.4052, 0.5549, 0.0742], ["O", 0.2852, 0.7088, 0.0478], ["Ga", 0.1234, 0.2266, 0.8047], ["O", 0.2503, 0.4511, 0.0546], ["N", 0.236, 0.0518, 0.2831], ["Sc", 0.7937, 0.1131, 0.0474], ["O", 0.4135, 0.522, 0.8916], ["O", 0.3102, 0.4404, 0.6951], ["Sc", 0.9608, 0.2838, 0.2013], ["O", 0.1239, 0.0729, 0.7568], ["Ga", 0.1038, 0.5119, 0.0302], ["O", 0.449, 0.4877, 0.486], ["O", 0.8389, 0.335, 0.7655], ["O", 0.8956, 0.9814, 0.9789], ["Ga", 0.7154, 0.649, 0.0237], ["O", 0.9359, 0.7837, 0.2744], ["Ga", 0.1578, 0.76, 0.1344], ["Ga", 0.7235, 0.6507, 0.7132], ["O", 0.0682, 0.7067, 0.496], ["O", 0.8109, 0.2797, 0.0758], ["O", 0.5729, 0.719, 0.4198], ["Sc", 0.032, 0.531, 0.4688], ["O", 0.1694, 0.222, 0.4777], ["O", 0.8611, 0.6884, 0.7866], ["O", 0.2983, 0.0209, 0.5465], ["O", 0.7687, 0.6057, 0.1864], ["Ga", 0.5499, 0.2329, 0.3687]]}, "structure_after_r2scan": {"lattice_angstrom": [[11.077, 0.013, 0.035], [0.013, 11.487, -0.151], [0.035, -0.151, 11.727]], "sites_fractional": [["O", 0.7174, 0.521, 0.616], ["O", 0.9798, 0.0806, 0.173], ["O", 0.8415, 0.3681, 0.259], ["O", 0.7493, 0.4832, 0.9907], ["Ga", 0.1909, 0.0569, 0.4422], ["O", 0.6934, 0.9922, 0.0946], ["Ga", 0.4752, 0.6525, 0.5302], ["O", 0.9285, 0.1942, 0.386], ["Ga", 0.4532, 0.4547, 0.3318], ["N", 0.8709, 0.9547, 0.7202], ["O", 0.4522, 0.2572, 0.5825], ["O", 0.6041, 0.4869, 0.2868], ["Ga", 0.7263, 0.94, 0.6328], ["O", 0.9958, 0.5505, 0.6528], ["Ga", 0.0118, 0.9683, 0.6248], ["O", 0.3549, 0.2195, 0.1075], ["Ga", 0.1354, 0.4852, 0.7205], ["Ga", 0.0438, 0.8145, 0.3807], ["Ga", 0.266, 0.9986, 0.7234], ["Ga", 0.2881, 0.2148, 0.2679], ["Sc", 0.3593, 0.0833, 0.9654], ["Sc", 0.5595, 0.1696, 0.7856], ["Sc", 0.8393, 0.8505, 0.8804], ["Ga", 0.3344, 0.832, 0.969], ["O", 0.9541, 0.5839, 0.3335], ["Ga", 0.5665, 0.7661, 0.8075], ["Sc", 0.7063, 0.4174, 0.1604], ["O", 0.9467, 0.135, 0.6118], ["Ga", 0.8682, 0.4454, 0.6511], ["O", 0.114, 0.902, 0.0934], ["O", 0.1777, 0.75, 0.2938], ["Ga", 0.5856, 0.8716, 0.0734], ["O", 0.2554, 0.2903, 0.8879], ["O", 0.1558, 0.8852, 0.6617], ["O", 0.6151, 0.2509, 0.1981], ["O", 0.5472, 0.0734, 0.388], ["Ga", 0.8914, 0.0394, 0.4081], ["Ga", 0.1894, 0.7411, 0.5984], ["N", 0.1902, 0.6491, 0.728], ["O", 0.029, 0.8186, 0.8871], ["O", 0.5403, 0.1649, 0.9638], ["O", 0.0585, 0.525, 0.8748], ["Sc", 0.0774, 0.9804, 0.9317], ["Ga", 0.6579, 0.456, 0.8527], ["N", 0.9211, 0.3855, 0.5124], ["O", 0.6607, 0.2991, 0.454], ["O", 0.7951, 0.0177, 0.2829], ["N", 0.4, 0.3022, 0.3512], ["O", 0.6445, 0.8623, 0.9092], ["O", 0.6017, 0.8448, 0.2404], ["O", 0.3918, 0.0906, 0.788], ["Ga", 0.2633, 0.6342, 0.3668], ["Sc", 0.5743, 0.3934, 0.5896], ["O", 0.6611, 0.7941, 0.6749], ["O", 0.9693, 0.2141, 0.8602], ["O", 0.3209, 0.7144, 0.4981], ["O", 0.4324, 0.9379, 0.0438], ["O", 0.3892, 0.5898, 0.2666], ["N", 0.546, 0.358, 0.7776], ["Sc", 0.5915, 0.6688, 0.2696], ["Sc", 0.3034, 0.3553, 0.5171], ["Ga", 0.9063, 0.6581, 0.2103], ["Sc", 0.8927, 0.3566, 0.9354], ["N", 0.0393, 0.9662, 0.4575], ["Sc", 0.866, 0.9368, 0.141], ["O", 0.7333, 0.1563, 0.8266], ["Ga", 0.5069, 0.2725, 0.0824], ["O", 0.7579, 0.9498, 0.4784], ["O", 0.5234, 0.4278, 0.063], ["O", 0.4853, 0.6365, 0.6826], ["O", 0.0847, 0.3311, 0.6874], ["O", 0.598, 0.045, 0.6538], ["O", 0.0351, 0.3639, 0.0427], ["O", 0.0382, 0.6359, 0.1057], ["Sc", 0.4707, 0.089, 0.5453], ["O", 0.1447, 0.2753, 0.2106], ["Ga", 0.6573, 0.9555, 0.3421], ["Ga", 0.2033, 0.2934, 0.0572], ["Ga", 0.8787, 0.1186, 0.76], ["Ga", 0.3494, 0.6321, 0.7743], ["O", 0.1767, 0.1169, 0.0248], ["O", 0.6548, 0.6239, 0.8473], ["Ga", 0.0205, 0.2555, 0.5371], ["Ga", 0.036, 0.6793, 0.8063], ["O", 0.4073, 0.7713, 0.8409], ["Ga", 0.3794, 0.385, 0.8147], ["O", 0.5542, 0.6924, 0.0718], ["Ga", 0.1419, 0.0443, 0.1722], ["O", 0.2556, 0.9436, 0.8881], ["O", 0.8196, 0.7725, 0.0391], ["O", 0.2045, 0.4986, 0.4365], ["Ga", 0.8182, 0.3227, 0.4044], ["Sc", 0.4006, 0.5606, 0.061], ["O", 0.2796, 0.7094, 0.0506], ["Ga", 0.1243, 0.2319, 0.8006], ["O", 0.2508, 0.4573, 0.0748], ["N", 0.249, 0.0592, 0.2928], ["Sc", 0.7352, 0.1178, 0.9954], ["O", 0.3791, 0.5303, 0.8896], ["O", 0.2972, 0.4301, 0.6842], ["Sc", 0.9609, 0.2532, 0.1889], ["O", 0.1238, 0.076, 0.766], ["Ga", 0.1052, 0.5122, 0.0261], ["O", 0.4568, 0.4863, 0.4949], ["O", 0.8087, 0.401, 0.7875], ["O", 0.8898, 0.0012, 0.9672], ["Ga", 0.7139, 0.6478, 0.0218], ["O", 0.9381, 0.8125, 0.2578], ["Ga", 0.1474, 0.7554, 0.1382], ["Ga", 0.7406, 0.6538, 0.7002], ["O", 0.0627, 0.7162, 0.5004], ["O", 0.814, 0.2638, 0.0568], ["O", 0.579, 0.7073, 0.4302], ["Sc", 0.025, 0.539, 0.468], ["O", 0.1774, 0.2221, 0.4883], ["O", 0.8723, 0.7019, 0.7769], ["O", 0.3051, 0.026, 0.5613], ["O", 0.7534, 0.6073, 0.1792], ["Ga", 0.5576, 0.2279, 0.343]]}, "run_times": ["r²SCAN and HSE06 on the channel's crystal in our DFT code (8 atoms): 26 s on 16 vCPUs (Intel Xeon).", "melt, quench and vibrations of the glass with PET-MAD, 6 runs (119 atoms): 2,604 to 2,888 s each on 4 vCPUs (AMD EPYC).", "r²SCAN relaxation of the glass in our DFT code, 6 runs (119 atoms): 227 to 955 s each on 16 vCPUs (AMD EPYC, Intel Xeon).", "levels of the glass in our DFT code, once with HSE06 and twice with dielectric-dependent PBE0, 6 runs (119 atoms): 336 to 1,006 s each on 16 vCPUs (AMD EPYC, Intel Xeon).", "melt and quench of the insulator on the channel with PET-MAD, 10 runs (232 atoms): 1,165 to 1,618 s each on 16 vCPUs (AMD EPYC).", "r²SCAN relaxation of the stack in our DFT code, 10 runs (232 atoms): 124 to 445 s each on 16 vCPUs (AMD EPYC, Intel Xeon)."]}